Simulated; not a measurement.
{"formula": "CdBrF", "space_group": "P2_1/m", "property": "refractive index and optical absorption", "method": {"name": "r²SCAN+rVV10 by independent particles, moved to HSE06's gap, without excitons, local fields, phonons or spin–orbit coupling", "program": "dft", "known_error": "In our tests on 54 crystals with direct gaps over 1.2 eV, it missed the refractive index measured below the gap by 3% on average, while Abbe numbers were about a quarter too high, and absorption near the edge was often only half the measured."}, "notes": ["Local fields would lower the index and the absorption most for light polarised perpendicular to its layers. In our tests on four layered semiconductors, that index less the one within the layers was 0.2 to 0.6 too high, so a large birefringence may be half the real one, and a small one many times too small or of the wrong sign.", "The onsets share the error of HSE06's gap. In our tests on 31 oxides and halides of Zn, Cd, Ga, In, Ge, Sn or Sb, HSE06's gap was nearly always narrower than the measured one, by 0.55 eV on average.", "The remaining notes are on the crystal's structure and ground state.", "The gap of a halide in r²SCAN+rVV10 is typically 25 to 35% too narrow, by our tests."], "values": {"refractive_index_at_long_wavelengths": 1.81, "electronic_permittivity": 3.29, "refractive_index_at_589_nm": 1.85, "refractive_index_at_589_nm_by_polarisation": {"at 27° from a": 1.81, "at 52° from c": 1.87, "along b": 1.87}, "birefringence_at_long_wavelengths": 0.052, "birefringence_at_589_nm": 0.061, "abbe_number": 29, "onset_of_direct_absorption_at_1_per_μm_eV": 3.95, "onset_above_band_gap_eV": 0.18, "onset_of_direct_absorption_at_10_per_μm_eV": 5.22, "direct_absorption_at_589_nm_per_μm": 0, "efficiency_of_an_ideal_solar_cell_0.5_μm_thick_by_direct_absorption_percent": 0.2}, "structure": {"cell": {"a": 6.215, "b": 3.78, "c": 6.315, "beta": 114.61}, "sites": [["Cd", "2e", 0.2349, 0.25, 0.4841], ["Br", "2e", 0.6945, 0.25, 0.8018], ["F", "2e", 0.8436, 0.25, 0.3625]], "relaxed_in": "r²SCAN+rVV10", "starting_structure": "a calculated one from the Alexandria database"}, "ground_state": {"method": "r²SCAN+rVV10", "program": "dft", "energy_above_hull_meV_per_atom": 69, "magnetic_order": "none"}, "notes_on_the_results": {"notes": ["Every transition is moved up by 0.77 eV, which makes the least direct gap 3.77 eV, as in HSE06. That is also its band gap.", "The transition across r²SCAN+rVV10's least direct gap, at Γ, is allowed: its Kane energy 2|p|²/m is 1.15 eV, as a mean over polarisations.", "Some polarisation reaches 1 per μm at 3.79 eV, and at 4.99 eV all of them do, a spread of 1.19 eV. The first polarisation lies along b and the last at 15° from a, 90° apart.", "Up to 11 eV, the mean ε₂, smoothed by 0.1 eV, has peaks of 4.8 at 6.8 eV and 4.3 at 8.7 eV."]}, "run_times": {"this_property": ["HSE06 single point with band energies (6 atoms, 45 k-points, bands at 5 k-points): 12 s on 16 vCPUs (Intel Xeon).", "r²SCAN+rVV10 single point with independent-particle optics (6 atoms, 120 k-points, 60-point k-mesh for the optics, 60 bands, k·p interpolation between the k-points): 28 s on 4 vCPUs (Intel Xeon).", "r²SCAN+rVV10 single point with independent-particle optics (6 atoms, 120 k-points, 1 k-point for the optics, 13 empty bands): 7 s on 4 vCPUs (AMD EPYC).", "Together these used 5.5 vCPU-minutes."]}}